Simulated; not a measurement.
{"formula": "ErSbO4", "space_group": "P2_1/c", "property": "band gap", "method": {"name": "HSE06, without phonons or spin–orbit coupling, but for the values that name the coupling", "program": "our DFT code", "known_error": "In our tests on crystals other than halides to which it gave 4 to 6 eV, HSE06 missed 14 measured band gaps by 0.4 eV on average, nearly always too narrow, and 28 edges of absorption by as much, either way."}, "notes": ["HSE06's band edges were sought on its k-mesh, at points where the ground state's bands lie at or near their edges, and where its own levels pointed to a narrower gap. So a place that symmetry doesn't fix is usually taken from those bands, and is only rough.", "Real 4f levels can lie within the gap, and absorb light below it.", "Coordinates of k are in the reciprocal axes of the conventional cell.", "The remaining notes are on the crystal's structure and ground state.", "Er is calculated as trivalent, with its 4f electrons held in the core, so their moment and levels are left out. Its PAW file is pslibrary's, regenerated with an added f projector that was set by agreement with VASP.", "The ground state's values with spin–orbit coupling are our DFT code's without it, plus the changes that VASP finds in r²SCAN, since our DFT code can't add it with our PAW files that hold 4f electrons in the core."], "caution": "Some of these results are doubtful; see the notes after them.", "values": {"band_gap_eV": 4.31, "gap_type": "indirect", "valence_top_at": "near k = (0.27, 0, −0.52)", "conduction_bottom_at": "Γ", "least_direct_gap_eV": 4.43, "least_direct_gap_at": "Γ", "band_gap_with_spin_orbit_eV": 4.31, "least_direct_gap_with_spin_orbit_eV": 4.42}, "structure": {"cell": {"a": 7.54, "b": 5.294, "c": 7.436, "beta": 98.49}, "sites": [["Er", "4e", 0.1447, 0.225, 0.3879], ["Sb", "4e", 0.3365, 0.7309, 0.192], ["O", "4e", 0.1121, 0.523, 0.1746], ["O", "4e", 0.1779, 0.0123, 0.1179], ["O", "4e", 0.3295, 0.6159, 0.9378], ["O", "4e", 0.4316, 0.0951, 0.8088]], "relaxed_in": "r²SCAN", "starting_structure": "a calculated one from the Materials Project"}, "ground_state": {"method": "r²SCAN", "program": "our DFT code", "energy_above_hull_meV_per_atom": 0, "band_gap_eV": 3.28, "band_gap_with_spin_orbit_eV": 3.28, "magnetic_order_without_4f_moments": "none"}, "notes_on_the_results": {"notes": ["Spin–orbit coupling doesn't change the gap in VASP's r²SCAN on this structure, and so is taken not to change HSE06's. That is only an estimate. The least direct gap with it is estimated in the same way. The coupling can't be added in our DFT code, since our PAW files with 4f electrons in the core are only scalar-relativistic."]}, "run_times": {"this_property": ["Our DFT code, HSE06 single point with band energies (24 atoms, 16 k-points, bands at 1 k-point): 99 s on 16 vCPUs (Intel Xeon)."]}}